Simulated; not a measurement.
{"formula": "SrSn3S4", "space_group": "Pm", "property": "point defect", "of": {"defect": "Fe on Sn's site", "site": ["Sn", "1a", 0.2075, 0, 0.5103]}, "method": {"name": "HSE06 supercell at one k-point, with the atoms held where r²SCAN+rVV10 left them after a search in PBEsol, and corrected for its size", "program": "VASP 6.6.1, with our DFT code for the band gap and the permittivities, and pydefect 0.10.1 for the correction", "known_error": "Twelve levels of V to Ni in five semiconductors, none an oxide or halide, lay 0.2 eV too near the valence band on average and up to 0.75."}, "notes": ["Charges from +2 to −2 were calculated, in a supercell of 48 atoms whose images lie 9.6 Å apart. There, at one mean-value k-point, away from Γ, VASP relaxed 34 defect structures with PBEsol, and then, with r²SCAN+rVV10, the best at each charge that the defect held. A relaxation stops, often at its first step in the second functional, once it is predicted to gain under 4 meV more in the first or 8 meV in the second, and that gain is counted. One that runs out of steps may have up to 50 meV left. The size correction (after Kumagai and Oba) uses a static permittivity of 20 to 37 by axis. Of three sites it is on the one that is lowest at a charge of 0, by 0.18 and 0.44 eV in PBEsol. Its other charges were started only there, and on another site its levels may differ.", "An electron that might trap itself beside it wasn't sought. Only the nearest neighbours are listed, so longer bonds may be left out."], "caution": "Some of these results are doubtful; see the notes after them.", "values": {"host_band_gap_eV": 1.08, "stable_charges": [0], "transition_levels": []}, "structure": {"cell": {"a": 4.332, "b": 4.044, "c": 11.374, "beta": 92.04}, "sites": [["Sr", "1a", 0, 0, 0], ["Sn", "1a", 0.2075, 0, 0.5103], ["Sn", "1b", 0.5227, 0.5, 0.7302], ["Sn", "1b", 0.7185, 0.5, 0.2417], ["S", "1a", 0.3308, 0, 0.2518], ["S", "1a", 0.9171, 0, 0.7372], ["S", "1b", 0.4901, 0.5, 0.956], ["S", "1b", 0.8238, 0.5, 0.4628]], "relaxed_in": "r²SCAN+rVV10", "starting_structure": "a calculated one from the Open Quantum Materials Database"}, "ground_state": {"method": "r²SCAN+rVV10", "program": "our DFT code", "energy_above_hull_meV_per_atom": 32, "magnetic_order": "none"}, "notes_on_the_results": {"notes": ["VASP then ran HSE06 on three of the defect's structures and on the perfect cell, with the atoms held. Those are the states that were stable in r²SCAN or might become so, with any other spin that lay lowest in PBEsol but that neither of the two could hold, and the hybrid hasn't tested any other charge. The valence-band top is the perfect cell's highest level, moved by r²SCAN's step from its k-point to the true top, and the gap of 1.1 eV is HSE06's by our DFT code. These values leave out spin–orbit coupling, which narrows the ground state's gap by 0.05 eV.", "The defect is neutral at every Fermi level, with no level found in the gap. No positive state was found to be stable in the gap. No negative state was found to be stable in the gap (though the crossing (0/−1) lies only 0.21 eV inside the conduction band).", "Counting from the valence-band top, the study from r²SCAN+rVV10's energies, in the same gap, has (0/−1) at 0.94 eV.", "At a charge of 0, with four unpaired electrons and 95% of the atoms' spin on one Fe, it has 4 S at 2.32 to 2.56 Å, where Sn had 4 S at 2.66 to 3.01 Å, and lies 0.7 Å off the site.", "At a charge of +2 at least one starting structure didn't settle, or rearranged the whole cell, and is left out. Where Fe has a partly filled d or f shell, its levels are less sure, since its structures and spins come from semilocal functionals, and a hybrid too can misplace such a shell.", "The remaining notes are on the crystal's structure and ground state.", "At its size, the gap in r²SCAN+rVV10 is typically 20 to 40% too narrow, by our tests, and can be under half the real one."]}, "run_times": {"this_property": ["Our DFT code, r²SCAN single point (8 atoms, 50 k-points): 10 s on 4 vCPUs (Intel Xeon Platinum 8259CL).", "Our DFT code, r²SCAN single point (8 atoms, 196 k-points): 3 s on one H100 GPU.", "Our DFT code, r²SCAN single point with band energies, 4 runs (8 atoms, 50 k-points): from 8 s (bands at 19 k-points) to 20 s (bands at 27 k-points) on 4 vCPUs, summing to 49 s.", "Our DFT code, r²SCAN single point with band energies (8 atoms, 50 k-points, bands at 41 k-points): 3 s on one H100 GPU.", "Our DFT code, HSE06 single point with band energies (8 atoms, 105 k-points, bands at 7 k-points): 3.3 min on 16 vCPUs (AMD EPYC).", "Our DFT code, r²SCAN single point with band energies (8 atoms, 96 k-points, bands at 4 k-points): 11 s on 4 vCPUs (AMD EPYC).", "Our DFT code, r²SCAN DFPT Γ-point phonons, permittivity and Born charges with their ground state (8 atoms, 120 k-points, 360-point k-mesh for the density and further k-points of its own for the field's response): 2.1 min on 16 vCPUs (AMD EPYC).", "pydefect, finite-size charge corrections, 31 runs: 2 to 3 s each on 4 vCPUs, summing to 79 s.", "Its runs, timed or not, include those on the perfect crystal, and the semilocal search for the defect's structures."]}}